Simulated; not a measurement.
{"material": "amorphous In₂Ti₂O₇ on 4H-SiC", "family": "amorphous insulators on GaN and silicon carbide", "design": {"channel": "4H-SiC", "host": "Ti", "guest": "In", "share": 0.5, "nitrogen": 0}, "what": "one periodic stack of amorphous In₂Ti₂O₇ and 4H-SiC(0001), with two interfaces", "formula": "In18Ti18C120H24O75Si120", "method": "Quenched from the melt with the learned potential PET-MAD, and partly relaxed in r²SCAN with the channel's inner planes held. The barriers use this stack's line-up, HSE06 edges for the channel, and dielectric-dependent PBE0 edges for the vibrating glass. The channel is two mirrored halves, whose backs are capped with hydrogen and face each other across a gap.", "check_against_measurements": {"summary": "Barriers for holes were compared with 18 photoemission values from three groups, mostly of simple oxides on GaN. A change of insulator within one group's values was 0.63 eV off, against 1.03 eV for predicting no change, but among the metal oxides alone it was hardly better than predicting no change. Barriers for electrons failed the same check (1.6 eV off, no better than no change), and oxynitrides, the interface's own dipole and the other properties are unchecked.", "properties": {"barrier for holes": {"bar": "missed, with an error in a change of 0.63 eV, where 0.5 was allowed and predicting no change gives 1.03", "least_change_taken_as_resolved": "0.65 eV"}}, "failed": {"barrier for electrons": "an error in a change of 1.63 eV, against a bar of 0.50 and 1.60 for predicting no change"}}, "known_limit": "Against 12 measured cases on GaN and SiC, ten of this method's conduction edges were within about 0.8 eV, as often high as low. MgO's was about 3 eV too low, and that of an oxide of Al and Ti 1.5 eV too high. So a change in the barrier for electrons between insulators was no better than predicting none.", "caveats": ["By our own rule, a cell is partly crystallised if its cations' strongest Bragg peak is over half a perfect crystal's. Glassy ones have 0.15 to 0.4 of it, and some lie between.", "The hybrid's gaps of these glasses can miss those of real films by about 2 eV either way. Silica's is 9.9 eV against a measured 8.9 (Afanas'ev and Stesmans, 2000), and MgO's barriers on GaN are 2.3 eV for holes and 0.1 for electrons, against a measured 1.2 and 2.8 (Supardan and colleagues, 2019)."], "quench_ps": 13.8, "partly_crystallised": false, "strongest_bragg_peak_of_the_cations": 0.31, "barriers_ev": {"electrons": -1.206, "holes": 2.468}, "r2scan_gap_at_one_k_point_ev": 1.144, "largest_force_left_ev_angstrom": 0.244, "structure_from_learned_potential": {"lattice_angstrom": [[9.228, 5.328, 0.0], [-9.228, 5.328, 0.0], [0.0, 0.0, 43.791]], "sites_fractional": [["Si", 0.0048, 0.5052, 0.6265], ["Si", 0.1667, 0.8371, 0.6242], ["Si", 0.0026, 0.0002, 0.6257], ["Si", 0.1663, 0.3347, 0.6265], ["Si", 0.3366, 0.676, 0.6244], ["Si", 0.3348, 0.1727, 0.6281], ["Si", 0.4994, 0.5029, 0.6272], ["Si", 0.6679, 0.8366, 0.6272], ["Si", 0.505, 0.0071, 0.6269], ["Si", 0.6726, 0.3421, 0.6293], ["Si", 0.8353, 0.6714, 0.6237], ["Si", 0.8376, 0.1744, 0.6267], ["C", 0.1674, 0.6708, 0.6107], ["C", 0.3358, 0.0056, 0.6125], ["C", 0.1685, 0.1688, 0.6121], ["C", 0.3341, 0.504, 0.6121], ["C", 0.5046, 0.8403, 0.6113], ["C", 0.5032, 0.337, 0.6134], ["C", 0.6661, 0.669, 0.6118], ["C", 0.836, 0.0047, 0.6126], ["C", 0.6707, 0.1746, 0.613], ["C", 0.8365, 0.5037, 0.612], ["C", 0.0013, 0.8362, 0.61], ["C", 0.002, 0.3377, 0.6114], ["Si", 0.1663, 0.6669, 0.5681], ["Si", 0.334, 0.0014, 0.5689], ["Si", 0.1671, 0.167, 0.5688], ["Si", 0.3335, 0.5005, 0.5688], ["Si", 0.5012, 0.8348, 0.5685], ["Si", 0.5008, 0.3337, 0.5694], ["Si", 0.6658, 0.6668, 0.5686], ["Si", 0.8336, 0.001, 0.569], ["Si", 0.6674, 0.1685, 0.5693], ["Si", 0.8335, 0.4998, 0.5687], ["Si", 0.0002, 0.8338, 0.5676], ["Si", 0.0002, 0.3339, 0.5686], ["C", 0.1667, 0.5, 0.554], ["C", 0.3333, 0.8333, 0.554], ["C", 0.1667, 1.0, 0.554], ["C", 0.3333, 0.3333, 0.554], ["C", 0.5, 0.6667, 0.554], ["C", 0.5, 0.1667, 0.554], ["C", 0.6667, 0.5, 0.554], ["C", 0.8333, 0.8333, 0.554], ["C", 0.6667, 1.0, 0.554], ["C", 0.8333, 0.3333, 0.554], ["C", 0.0, 0.6667, 0.554], ["C", 0.0, 0.1667, 0.554], ["Si", 0.1667, 0.5, 0.5108], ["Si", 0.3333, 0.8333, 0.5108], ["Si", 0.1667, 1.0, 0.5108], ["Si", 0.3333, 0.3333, 0.5108], ["Si", 0.5, 0.6667, 0.5108], ["Si", 0.5, 0.1667, 0.5108], ["Si", 0.6667, 0.5, 0.5108], ["Si", 0.8333, 0.8333, 0.5108], ["Si", 0.6667, 1.0, 0.5108], ["Si", 0.8333, 0.3333, 0.5108], ["Si", 0.0, 0.6667, 0.5108], ["Si", 0.0, 0.1667, 0.5108], ["C", 0.1667, 0.6667, 0.4964], ["C", 0.3333, 0.0, 0.4964], ["C", 0.1667, 0.1667, 0.4964], ["C", 0.3333, 0.5, 0.4964], ["C", 0.5, 0.8333, 0.4964], ["C", 0.5, 0.3333, 0.4964], ["C", 0.6667, 0.6667, 0.4964], ["C", 0.8333, 0.0, 0.4964], ["C", 0.6667, 0.1667, 0.4964], ["C", 0.8333, 0.5, 0.4964], ["C", 0.0, 0.8333, 0.4964], ["C", 0.0, 0.3333, 0.4964], ["Si", 0.1667, 0.6667, 0.4533], ["Si", 0.3333, 0.0, 0.4533], ["Si", 0.1667, 0.1667, 0.4533], ["Si", 0.3333, 0.5, 0.4533], ["Si", 0.5, 0.8333, 0.4533], ["Si", 0.5, 0.3333, 0.4533], ["Si", 0.6667, 0.6667, 0.4533], ["Si", 0.8333, 0.0, 0.4533], ["Si", 0.6667, 0.1667, 0.4533], ["Si", 0.8333, 0.5, 0.4533], ["Si", 0.0, 0.8333, 0.4533], ["Si", 0.0, 0.3333, 0.4533], ["C", 1.0, 0.5, 0.4391], ["C", 0.1667, 0.8333, 0.4391], ["C", 0.0, 0.0, 0.4391], ["C", 0.1667, 0.3333, 0.4391], ["C", 0.3333, 0.6667, 0.4391], ["C", 0.3333, 0.1667, 0.4391], ["C", 0.5, 0.5, 0.4391], ["C", 0.6667, 0.8333, 0.4391], ["C", 0.5, 1.0, 0.4391], ["C", 0.6667, 0.3333, 0.4391], ["C", 0.8333, 0.6667, 0.4391], ["C", 0.8333, 0.1667, 0.4391], ["Si", 1.0, 0.5, 0.3958], ["Si", 0.1667, 0.8333, 0.3958], ["Si", 0.0, 0.0, 0.3958], ["Si", 0.1667, 0.3333, 0.3958], ["Si", 0.3333, 0.6667, 0.3958], ["Si", 0.3333, 0.1667, 0.3958], ["Si", 0.5, 0.5, 0.3958], ["Si", 0.6667, 0.8333, 0.3958], ["Si", 0.5, 1.0, 0.3958], ["Si", 0.6667, 0.3333, 0.3958], ["Si", 0.8333, 0.6667, 0.3958], ["Si", 0.8333, 0.1667, 0.3958], ["C", 0.1667, 0.6667, 0.3814], ["C", 0.3333, 0.0, 0.3814], ["C", 0.1667, 0.1667, 0.3814], ["C", 0.3333, 0.5, 0.3814], ["C", 0.5, 0.8333, 0.3814], ["C", 0.5, 0.3333, 0.3814], ["C", 0.6667, 0.6667, 0.3814], ["C", 0.8333, 0.0, 0.3814], ["C", 0.6667, 0.1667, 0.3814], ["C", 0.8333, 0.5, 0.3814], ["C", 0.0, 0.8333, 0.3814], ["C", 0.0, 0.3333, 0.3814], ["H", 0.1667, 0.6667, 0.357], ["H", 0.3333, 0.0, 0.357], ["H", 0.1667, 0.1667, 0.357], ["H", 0.3333, 0.5, 0.357], ["H", 0.5, 0.8333, 0.357], ["H", 0.5, 0.3333, 0.357], ["H", 0.6667, 0.6667, 0.357], ["H", 0.8333, 0.0, 0.357], ["H", 0.6667, 0.1667, 0.357], ["H", 0.8333, 0.5, 0.357], ["H", 0.0, 0.8333, 0.357], ["H", 0.0, 0.3333, 0.357], ["Si", 0.9996, 0.502, 1.0], ["Si", 0.1609, 0.8322, 0.0014], ["Si", 0.9923, 0.999, 0.9988], ["Si", 0.1644, 0.3357, 0.0011], ["Si", 0.3306, 0.6686, 0.9986], ["Si", 0.3266, 0.1648, 0.9991], ["Si", 0.4965, 0.5002, 0.9999], ["Si", 0.6625, 0.8342, 0.0016], ["Si", 0.4959, 0.0006, 0.9995], ["Si", 0.6629, 0.3356, 0.9981], ["Si", 0.8274, 0.6663, 0.0011], ["Si", 0.8307, 0.1701, 0.0002], ["C", 0.1648, 0.6679, 0.0147], ["C", 0.3287, 0.0004, 0.0141], ["C", 0.1608, 0.1648, 0.0138], ["C", 0.3322, 0.5025, 0.0142], ["C", 0.4961, 0.8341, 0.0144], ["C", 0.4951, 0.332, 0.0135], ["C", 0.6616, 0.666, 0.0151], ["C", 0.8308, 0.0024, 0.0144], ["C", 0.6635, 0.1693, 0.0138], ["C", 0.8304, 0.5001, 0.0138], ["C", 0.9945, 0.8345, 0.0143], ["C", 0.9976, 0.3349, 0.0148], ["Si", 0.1667, 0.6668, 0.0574], ["Si", 0.3329, 0.0004, 0.0572], ["Si", 0.1655, 0.1659, 0.0571], ["Si", 0.3335, 0.5008, 0.0572], ["Si", 0.499, 0.8333, 0.0573], ["Si", 0.4991, 0.3327, 0.0569], ["Si", 0.6654, 0.6661, 0.0578], ["Si", 0.8335, 0.0008, 0.0575], ["Si", 0.6661, 0.1674, 0.057], ["Si", 0.8327, 0.4996, 0.0571], ["Si", 0.999, 0.8338, 0.0575], ["Si", 0.9995, 0.3336, 0.0576], ["C", 0.1667, 0.5, 0.0717], ["C", 0.3333, 0.8333, 0.0717], ["C", 0.1667, 1.0, 0.0717], ["C", 0.3333, 0.3333, 0.0717], ["C", 0.5, 0.6667, 0.0717], ["C", 0.5, 0.1667, 0.0717], ["C", 0.6667, 0.5, 0.0717], ["C", 0.8333, 0.8333, 0.0717], ["C", 0.6667, 1.0, 0.0717], ["C", 0.8333, 0.3333, 0.0717], ["C", 0.0, 0.6667, 0.0717], ["C", 0.0, 0.1667, 0.0717], ["Si", 0.1667, 0.5, 0.115], ["Si", 0.3333, 0.8333, 0.115], ["Si", 0.1667, 1.0, 0.115], ["Si", 0.3333, 0.3333, 0.115], ["Si", 0.5, 0.6667, 0.115], ["Si", 0.5, 0.1667, 0.115], ["Si", 0.6667, 0.5, 0.115], ["Si", 0.8333, 0.8333, 0.115], ["Si", 0.6667, 1.0, 0.115], ["Si", 0.8333, 0.3333, 0.115], ["Si", 0.0, 0.6667, 0.115], ["Si", 0.0, 0.1667, 0.115], ["C", 0.1667, 0.6667, 0.1294], ["C", 0.3333, 0.0, 0.1294], ["C", 0.1667, 0.1667, 0.1294], ["C", 0.3333, 0.5, 0.1294], ["C", 0.5, 0.8333, 0.1294], ["C", 0.5, 0.3333, 0.1294], ["C", 0.6667, 0.6667, 0.1294], ["C", 0.8333, 0.0, 0.1294], ["C", 0.6667, 0.1667, 0.1294], ["C", 0.8333, 0.5, 0.1294], ["C", 0.0, 0.8333, 0.1294], ["C", 0.0, 0.3333, 0.1294], ["Si", 0.1667, 0.6667, 0.1725], ["Si", 0.3333, 0.0, 0.1725], ["Si", 0.1667, 0.1667, 0.1725], ["Si", 0.3333, 0.5, 0.1725], ["Si", 0.5, 0.8333, 0.1725], ["Si", 0.5, 0.3333, 0.1725], ["Si", 0.6667, 0.6667, 0.1725], ["Si", 0.8333, 0.0, 0.1725], ["Si", 0.6667, 0.1667, 0.1725], ["Si", 0.8333, 0.5, 0.1725], ["Si", 0.0, 0.8333, 0.1725], ["Si", 0.0, 0.3333, 0.1725], ["C", 1.0, 0.5, 0.1867], ["C", 0.1667, 0.8333, 0.1867], ["C", 0.0, 0.0, 0.1867], ["C", 0.1667, 0.3333, 0.1867], ["C", 0.3333, 0.6667, 0.1867], ["C", 0.3333, 0.1667, 0.1867], ["C", 0.5, 0.5, 0.1867], ["C", 0.6667, 0.8333, 0.1867], ["C", 0.5, 1.0, 0.1867], ["C", 0.6667, 0.3333, 0.1867], ["C", 0.8333, 0.6667, 0.1867], ["C", 0.8333, 0.1667, 0.1867], ["Si", 1.0, 0.5, 0.23], ["Si", 0.1667, 0.8333, 0.23], ["Si", 0.0, 0.0, 0.23], ["Si", 0.1667, 0.3333, 0.23], ["Si", 0.3333, 0.6667, 0.23], ["Si", 0.3333, 0.1667, 0.23], ["Si", 0.5, 0.5, 0.23], ["Si", 0.6667, 0.8333, 0.23], ["Si", 0.5, 1.0, 0.23], ["Si", 0.6667, 0.3333, 0.23], ["Si", 0.8333, 0.6667, 0.23], ["Si", 0.8333, 0.1667, 0.23], ["C", 0.1667, 0.6667, 0.2444], ["C", 0.3333, 0.0, 0.2444], ["C", 0.1667, 0.1667, 0.2444], ["C", 0.3333, 0.5, 0.2444], ["C", 0.5, 0.8333, 0.2444], ["C", 0.5, 0.3333, 0.2444], ["C", 0.6667, 0.6667, 0.2444], ["C", 0.8333, 0.0, 0.2444], ["C", 0.6667, 0.1667, 0.2444], ["C", 0.8333, 0.5, 0.2444], ["C", 0.0, 0.8333, 0.2444], ["C", 0.0, 0.3333, 0.2444], ["H", 0.1667, 0.6667, 0.2688], ["H", 0.3333, 0.0, 0.2688], ["H", 0.1667, 0.1667, 0.2688], ["H", 0.3333, 0.5, 0.2688], ["H", 0.5, 0.8333, 0.2688], ["H", 0.5, 0.3333, 0.2688], ["H", 0.6667, 0.6667, 0.2688], ["H", 0.8333, 0.0, 0.2688], ["H", 0.6667, 0.1667, 0.2688], ["H", 0.8333, 0.5, 0.2688], ["H", 0.0, 0.8333, 0.2688], ["H", 0.0, 0.3333, 0.2688], ["Ti", 0.4902, 0.7214, 0.7463], ["In", 0.3582, 0.5669, 0.8133], ["O", 0.1821, 0.1497, 0.7313], ["O", 0.9349, 0.928, 0.8952], ["O", 0.3282, 0.6699, 0.9617], ["O", 0.5281, 0.048, 0.8342], ["O", 0.309, 0.8942, 0.7711], ["O", 0.3338, 0.6954, 0.6612], ["O", 0.9779, 0.9865, 0.96], ["O", 0.3732, 0.0882, 0.7199], ["O", 0.8107, 0.5485, 0.9097], ["In", 0.6865, 0.066, 0.8688], ["O", 0.42, 0.2072, 0.848], ["Ti", 0.5301, 0.4046, 0.8652], ["O", 0.7258, 0.0018, 0.9127], ["O", 0.3053, 0.5953, 0.767], ["In", 0.3171, 0.3289, 0.9333], ["O", 0.8015, 0.0964, 0.725], ["O", 0.51, 0.0671, 0.8936], ["O", 0.1516, 0.5041, 0.8337], ["O", 0.5008, 0.4946, 0.9619], ["O", 0.0691, 0.4661, 0.724], ["Ti", 0.7772, 0.7789, 0.8699], ["O", 0.8238, 0.8897, 0.7723], ["O", 0.955, 0.2457, 0.7738], ["O", 0.7576, 0.5661, 0.7714], ["O", 0.7623, 0.3119, 0.7398], ["In", 0.1622, 0.6728, 0.7502], ["O", 0.2712, 0.1034, 0.7859], ["O", 0.062, 0.5255, 0.9034], ["In", 0.3449, 0.8844, 0.6903], ["O", 0.4901, 0.0032, 0.9629], ["O", 0.9692, 0.5996, 0.8525], ["O", 0.1362, 0.1295, 0.8325], ["O", 0.8754, 0.8134, 0.8283], ["O", 0.1625, 0.3303, 0.6633], ["O", 0.6331, 0.6908, 0.7299], ["O", 0.5629, 0.707, 0.7946], ["Ti", 0.6752, 0.5484, 0.9349], ["Ti", 0.9936, 0.8025, 0.6891], ["In", 0.0623, 0.1398, 0.8745], ["O", 0.8423, 0.6819, 0.6614], ["O", 0.1374, 0.2923, 0.9075], ["Ti", 0.728, 0.8658, 0.8069], ["O", 0.1565, 0.8383, 0.6619], ["In", 0.184, 0.6896, 0.9344], ["O", 0.5315, 0.3466, 0.799], ["O", 0.6717, 0.8359, 0.6643], ["O", 0.0336, 0.8511, 0.7664], ["O", 0.2267, 0.8653, 0.9054], ["In", 0.9679, 0.3191, 0.8175], ["Ti", 0.3207, 0.2566, 0.8131], ["O", 0.8318, 0.1775, 0.9628], ["Ti", 0.8434, 0.7595, 0.748], ["In", 0.1432, 0.9745, 0.9331], ["O", 0.5071, 0.4117, 0.9063], ["In", 0.2283, 0.5165, 0.6881], ["O", 0.3324, 0.1849, 0.6659], ["O", 0.8101, 0.2813, 0.9049], ["O", 0.0165, 0.5074, 0.6641], ["O", 0.1455, 0.8251, 0.964], ["Ti", 0.4704, 0.9431, 0.7925], ["O", 0.3177, 0.4151, 0.7166], ["O", 0.6916, 0.3661, 0.6672], ["In", 0.6402, 0.1548, 0.9351], ["O", 0.5401, 0.373, 0.727], ["Ti", 0.8818, 0.4666, 0.8855], ["O", 0.2063, 0.8847, 0.8434], ["Ti", 0.1592, 0.6869, 0.8301], ["O", 0.6858, 0.8651, 0.8544], ["O", 0.3599, 0.7296, 0.7184], ["O", 0.3082, 0.1583, 0.9611], ["O", 0.5618, 0.9109, 0.7581], ["O", 0.5782, 0.1522, 0.7789], ["In", 0.0888, 0.9343, 0.8108], ["O", 0.0619, 0.6522, 0.795], ["O", 0.493, 0.499, 0.6647], ["O", 0.5112, 0.0171, 0.6639], ["O", 0.3928, 0.4292, 0.844], ["O", 0.0111, 0.5057, 0.9629], ["Ti", 0.6404, 0.3648, 0.7596], ["O", 0.6597, 0.3437, 0.9603], ["In", 0.1545, 0.3431, 0.7494], ["Ti", 0.3464, 0.2533, 0.7049], ["O", 0.8672, 0.6371, 0.7155], ["O", 0.7202, 0.032, 0.8026], ["O", 0.1518, 0.8242, 0.7185], ["O", 0.9044, 0.1877, 0.8554], ["O", 0.7954, 0.3618, 0.8078], ["Ti", 0.2237, 0.0066, 0.7468], ["O", 0.6745, 0.8409, 0.9647], ["O", 0.3608, 0.7724, 0.82], ["O", 0.6928, 0.7154, 0.9115], ["O", 0.6845, 0.3519, 0.8592], ["O", 0.1662, 0.3404, 0.9641], ["Ti", 0.7897, 0.9011, 0.9318], ["O", 0.6824, 0.5901, 0.8539], ["O", 0.2478, 0.115, 0.8963], ["O", 0.9992, 0.9789, 0.663], ["O", 0.924, 0.8932, 0.7151], ["In", 0.827, 0.5779, 0.8167], ["Ti", 0.332, 0.0143, 0.8762], ["In", 0.8369, 0.0014, 0.6877], ["O", 0.806, 0.6593, 0.9639], ["In", 0.0001, 0.3366, 0.9338], ["O", 0.2536, 0.3544, 0.7916], ["Ti", 0.7563, 0.1376, 0.7601], ["In", 0.6607, 0.5538, 0.6934], ["O", 0.8441, 0.182, 0.6648], ["Ti", 0.5994, 0.2388, 0.8219], ["In", 0.8587, 0.3561, 0.6944]]}, "structure_after_r2scan": {"lattice_angstrom": [[9.228, 5.328, 0.0], [-9.228, 5.328, 0.0], [0.0, 0.0, 43.791]], "sites_fractional": [["Si", 0.0028, 0.5067, 0.6257], ["Si", 0.1683, 0.8359, 0.6243], ["Si", 0.0037, 0.0025, 0.626], ["Si", 0.1657, 0.3341, 0.6262], ["Si", 0.3337, 0.6695, 0.6241], ["Si", 0.3357, 0.1696, 0.6271], ["Si", 0.5014, 0.5027, 0.6257], ["Si", 0.6661, 0.834, 0.6263], ["Si", 0.5032, 0.002, 0.6267], ["Si", 0.6714, 0.3367, 0.6272], ["Si", 0.8347, 0.6691, 0.6242], ["Si", 0.8363, 0.1713, 0.6272], ["C", 0.1679, 0.6696, 0.6105], ["C", 0.3359, 0.0036, 0.6122], ["C", 0.1697, 0.1691, 0.6119], ["C", 0.3342, 0.5014, 0.6116], ["C", 0.5013, 0.8354, 0.6112], ["C", 0.5028, 0.3354, 0.6127], ["C", 0.6675, 0.6683, 0.6114], ["C", 0.835, 0.0032, 0.6125], ["C", 0.6694, 0.1696, 0.6127], ["C", 0.8348, 0.5022, 0.6111], ["C", 0.0016, 0.8356, 0.6109], ["C", 0.0003, 0.3372, 0.6121], ["Si", 0.1665, 0.6669, 0.5679], ["Si", 0.3338, 0.0008, 0.5687], ["Si", 0.1674, 0.167, 0.5687], ["Si", 0.3335, 0.5, 0.5684], ["Si", 0.5005, 0.8339, 0.5684], ["Si", 0.5004, 0.3334, 0.5689], ["Si", 0.6666, 0.6668, 0.5683], ["Si", 0.8335, 0.0008, 0.5689], ["Si", 0.6673, 0.1672, 0.569], ["Si", 0.8334, 0.4999, 0.5683], ["Si", 0.0002, 0.8337, 0.5681], ["Si", 0.9996, 0.3339, 0.5687], ["C", 0.1667, 0.5, 0.554], ["C", 0.3333, 0.8333, 0.554], ["C", 0.1667, 1.0, 0.554], ["C", 0.3333, 0.3333, 0.554], ["C", 0.5, 0.6667, 0.554], ["C", 0.5, 0.1667, 0.554], ["C", 0.6667, 0.5, 0.554], ["C", 0.8333, 0.8333, 0.554], ["C", 0.6667, 1.0, 0.554], ["C", 0.8333, 0.3333, 0.554], ["C", 0.0, 0.6667, 0.554], ["C", 0.0, 0.1667, 0.554], ["Si", 0.1667, 0.5, 0.5108], ["Si", 0.3333, 0.8333, 0.5108], ["Si", 0.1667, 1.0, 0.5108], ["Si", 0.3333, 0.3333, 0.5108], ["Si", 0.5, 0.6667, 0.5108], ["Si", 0.5, 0.1667, 0.5108], ["Si", 0.6667, 0.5, 0.5108], ["Si", 0.8333, 0.8333, 0.5108], ["Si", 0.6667, 1.0, 0.5108], ["Si", 0.8333, 0.3333, 0.5108], ["Si", 0.0, 0.6667, 0.5108], ["Si", 0.0, 0.1667, 0.5108], ["C", 0.1667, 0.6667, 0.4964], ["C", 0.3333, 0.0, 0.4964], ["C", 0.1667, 0.1667, 0.4964], ["C", 0.3333, 0.5, 0.4964], ["C", 0.5, 0.8333, 0.4964], ["C", 0.5, 0.3333, 0.4964], ["C", 0.6667, 0.6667, 0.4964], ["C", 0.8333, 0.0, 0.4964], ["C", 0.6667, 0.1667, 0.4964], ["C", 0.8333, 0.5, 0.4964], ["C", 0.0, 0.8333, 0.4964], ["C", 0.0, 0.3333, 0.4964], ["Si", 0.1667, 0.6667, 0.4533], ["Si", 0.3333, 0.0, 0.4533], ["Si", 0.1667, 0.1667, 0.4533], ["Si", 0.3333, 0.5, 0.4533], ["Si", 0.5, 0.8333, 0.4533], ["Si", 0.5, 0.3333, 0.4533], ["Si", 0.6667, 0.6667, 0.4533], ["Si", 0.8333, 0.0, 0.4533], ["Si", 0.6667, 0.1667, 0.4533], ["Si", 0.8333, 0.5, 0.4533], ["Si", 0.0, 0.8333, 0.4533], ["Si", 0.0, 0.3333, 0.4533], ["C", 1.0, 0.5, 0.4391], ["C", 0.1667, 0.8333, 0.4391], ["C", 0.0, 0.0, 0.4391], ["C", 0.1667, 0.3333, 0.4391], ["C", 0.3333, 0.6667, 0.4391], ["C", 0.3333, 0.1667, 0.4391], ["C", 0.5, 0.5, 0.4391], ["C", 0.6667, 0.8333, 0.4391], ["C", 0.5, 1.0, 0.4391], ["C", 0.6667, 0.3333, 0.4391], ["C", 0.8333, 0.6667, 0.4391], ["C", 0.8333, 0.1667, 0.4391], ["Si", 1.0, 0.5, 0.3958], ["Si", 0.1667, 0.8333, 0.3958], ["Si", 0.0, 0.0, 0.3958], ["Si", 0.1667, 0.3333, 0.3958], ["Si", 0.3333, 0.6667, 0.3958], ["Si", 0.3333, 0.1667, 0.3958], ["Si", 0.5, 0.5, 0.3958], ["Si", 0.6667, 0.8333, 0.3958], ["Si", 0.5, 1.0, 0.3958], ["Si", 0.6667, 0.3333, 0.3958], ["Si", 0.8333, 0.6667, 0.3958], ["Si", 0.8333, 0.1667, 0.3958], ["C", 0.1667, 0.6667, 0.3814], ["C", 0.3333, 0.0, 0.3814], ["C", 0.1667, 0.1667, 0.3814], ["C", 0.3333, 0.5, 0.3814], ["C", 0.5, 0.8333, 0.3814], ["C", 0.5, 0.3333, 0.3814], ["C", 0.6667, 0.6667, 0.3814], ["C", 0.8333, 0.0, 0.3814], ["C", 0.6667, 0.1667, 0.3814], ["C", 0.8333, 0.5, 0.3814], ["C", 0.0, 0.8333, 0.3814], ["C", 0.0, 0.3333, 0.3814], ["H", 0.1667, 0.6667, 0.357], ["H", 0.3333, 0.0, 0.357], ["H", 0.1667, 0.1667, 0.357], ["H", 0.3333, 0.5, 0.357], ["H", 0.5, 0.8333, 0.357], ["H", 0.5, 0.3333, 0.357], ["H", 0.6667, 0.6667, 0.357], ["H", 0.8333, 0.0, 0.357], ["H", 0.6667, 0.1667, 0.357], ["H", 0.8333, 0.5, 0.357], ["H", 0.0, 0.8333, 0.357], ["H", 0.0, 0.3333, 0.357], ["Si", 0.9995, 0.4961, 0.9997], ["Si", 0.1614, 0.8267, 0.0012], ["Si", 0.9943, 0.9942, 0.9987], ["Si", 0.1663, 0.333, 0.0011], ["Si", 0.3328, 0.6649, 0.9988], ["Si", 0.327, 0.16, 0.9992], ["Si", 0.4982, 0.4969, 0.9996], ["Si", 0.6636, 0.8306, 0.0013], ["Si", 0.4964, 0.9979, 0.9994], ["Si", 0.6653, 0.3334, 0.9993], ["Si", 0.829, 0.664, 0.0003], ["Si", 0.8319, 0.1648, 0.0006], ["C", 0.1652, 0.6629, 0.0144], ["C", 0.329, 0.9961, 0.014], ["C", 0.162, 0.162, 0.0135], ["C", 0.334, 0.4992, 0.0142], ["C", 0.4979, 0.8321, 0.0141], ["C", 0.4959, 0.3284, 0.0133], ["C", 0.6632, 0.6631, 0.0146], ["C", 0.8319, 0.9979, 0.0143], ["C", 0.6647, 0.1661, 0.0135], ["C", 0.8325, 0.4987, 0.0137], ["C", 0.996, 0.8305, 0.0141], ["C", 0.9984, 0.3305, 0.0147], ["Si", 0.1666, 0.6658, 0.0574], ["Si", 0.3327, 0.9995, 0.0573], ["Si", 0.1654, 0.1652, 0.0571], ["Si", 0.334, 0.5004, 0.0573], ["Si", 0.4993, 0.833, 0.0572], ["Si", 0.499, 0.3321, 0.057], ["Si", 0.6656, 0.6656, 0.0576], ["Si", 0.8337, 0.9999, 0.0575], ["Si", 0.6662, 0.1668, 0.0571], ["Si", 0.8333, 0.4998, 0.0572], ["Si", 0.9989, 0.8329, 0.0575], ["Si", 0.9997, 0.3329, 0.0576], ["C", 0.1667, 0.5, 0.0717], ["C", 0.3333, 0.8333, 0.0717], ["C", 0.1667, 1.0, 0.0717], ["C", 0.3333, 0.3333, 0.0717], ["C", 0.5, 0.6667, 0.0717], ["C", 0.5, 0.1667, 0.0717], ["C", 0.6667, 0.5, 0.0717], ["C", 0.8333, 0.8333, 0.0717], ["C", 0.6667, 1.0, 0.0717], ["C", 0.8333, 0.3333, 0.0717], ["C", 0.0, 0.6667, 0.0717], ["C", 0.0, 0.1667, 0.0717], ["Si", 0.1667, 0.5, 0.115], ["Si", 0.3333, 0.8333, 0.115], ["Si", 0.1667, 1.0, 0.115], ["Si", 0.3333, 0.3333, 0.115], ["Si", 0.5, 0.6667, 0.115], ["Si", 0.5, 0.1667, 0.115], ["Si", 0.6667, 0.5, 0.115], ["Si", 0.8333, 0.8333, 0.115], ["Si", 0.6667, 1.0, 0.115], ["Si", 0.8333, 0.3333, 0.115], ["Si", 0.0, 0.6667, 0.115], ["Si", 0.0, 0.1667, 0.115], ["C", 0.1667, 0.6667, 0.1294], ["C", 0.3333, 0.0, 0.1294], ["C", 0.1667, 0.1667, 0.1294], ["C", 0.3333, 0.5, 0.1294], ["C", 0.5, 0.8333, 0.1294], ["C", 0.5, 0.3333, 0.1294], ["C", 0.6667, 0.6667, 0.1294], ["C", 0.8333, 0.0, 0.1294], ["C", 0.6667, 0.1667, 0.1294], ["C", 0.8333, 0.5, 0.1294], ["C", 0.0, 0.8333, 0.1294], ["C", 0.0, 0.3333, 0.1294], ["Si", 0.1667, 0.6667, 0.1725], ["Si", 0.3333, 0.0, 0.1725], ["Si", 0.1667, 0.1667, 0.1725], ["Si", 0.3333, 0.5, 0.1725], ["Si", 0.5, 0.8333, 0.1725], ["Si", 0.5, 0.3333, 0.1725], ["Si", 0.6667, 0.6667, 0.1725], ["Si", 0.8333, 0.0, 0.1725], ["Si", 0.6667, 0.1667, 0.1725], ["Si", 0.8333, 0.5, 0.1725], ["Si", 0.0, 0.8333, 0.1725], ["Si", 0.0, 0.3333, 0.1725], ["C", 1.0, 0.5, 0.1867], ["C", 0.1667, 0.8333, 0.1867], ["C", 0.0, 0.0, 0.1867], ["C", 0.1667, 0.3333, 0.1867], ["C", 0.3333, 0.6667, 0.1867], ["C", 0.3333, 0.1667, 0.1867], ["C", 0.5, 0.5, 0.1867], ["C", 0.6667, 0.8333, 0.1867], ["C", 0.5, 1.0, 0.1867], ["C", 0.6667, 0.3333, 0.1867], ["C", 0.8333, 0.6667, 0.1867], ["C", 0.8333, 0.1667, 0.1867], ["Si", 1.0, 0.5, 0.23], ["Si", 0.1667, 0.8333, 0.23], ["Si", 0.0, 0.0, 0.23], ["Si", 0.1667, 0.3333, 0.23], ["Si", 0.3333, 0.6667, 0.23], ["Si", 0.3333, 0.1667, 0.23], ["Si", 0.5, 0.5, 0.23], ["Si", 0.6667, 0.8333, 0.23], ["Si", 0.5, 1.0, 0.23], ["Si", 0.6667, 0.3333, 0.23], ["Si", 0.8333, 0.6667, 0.23], ["Si", 0.8333, 0.1667, 0.23], ["C", 0.1667, 0.6667, 0.2444], ["C", 0.3333, 0.0, 0.2444], ["C", 0.1667, 0.1667, 0.2444], ["C", 0.3333, 0.5, 0.2444], ["C", 0.5, 0.8333, 0.2444], ["C", 0.5, 0.3333, 0.2444], ["C", 0.6667, 0.6667, 0.2444], ["C", 0.8333, 0.0, 0.2444], ["C", 0.6667, 0.1667, 0.2444], ["C", 0.8333, 0.5, 0.2444], ["C", 0.0, 0.8333, 0.2444], ["C", 0.0, 0.3333, 0.2444], ["H", 0.1667, 0.6667, 0.2688], ["H", 0.3333, 0.0, 0.2688], ["H", 0.1667, 0.1667, 0.2688], ["H", 0.3333, 0.5, 0.2688], ["H", 0.5, 0.8333, 0.2688], ["H", 0.5, 0.3333, 0.2688], ["H", 0.6667, 0.6667, 0.2688], ["H", 0.8333, 0.0, 0.2688], ["H", 0.6667, 0.1667, 0.2688], ["H", 0.8333, 0.5, 0.2688], ["H", 0.0, 0.8333, 0.2688], ["H", 0.0, 0.3333, 0.2688], ["Ti", 0.5239, 0.666, 0.7484], ["In", 0.3762, 0.5086, 0.8129], ["O", 0.1913, 0.0931, 0.7329], ["O", 0.9462, 0.8825, 0.8962], ["O", 0.3341, 0.6641, 0.9619], ["O", 0.5617, 0.9985, 0.8307], ["O", 0.3227, 0.837, 0.7674], ["O", 0.3256, 0.6685, 0.6616], ["O", 0.9814, 0.9733, 0.9598], ["O", 0.3669, 0.0175, 0.7185], ["O", 0.8192, 0.5269, 0.9081], ["In", 0.6994, 0.0053, 0.867], ["O", 0.4351, 0.1486, 0.8472], ["Ti", 0.5337, 0.3499, 0.8668], ["O", 0.7517, 0.9714, 0.9123], ["O", 0.3342, 0.5405, 0.7648], ["In", 0.3271, 0.325, 0.9347], ["O", 0.8066, 0.0169, 0.7293], ["O", 0.5185, 0.0035, 0.891], ["O", 0.1655, 0.4417, 0.8326], ["O", 0.5062, 0.489, 0.9614], ["O", 0.1137, 0.4329, 0.7204], ["Ti", 0.7814, 0.7264, 0.8722], ["O", 0.8279, 0.812, 0.7695], ["O", 0.9901, 0.2277, 0.7708], ["O", 0.7781, 0.5024, 0.7709], ["O", 0.7905, 0.2622, 0.7381], ["In", 0.1849, 0.6126, 0.7508], ["O", 0.2757, 0.0349, 0.7857], ["O", 0.0704, 0.4952, 0.9031], ["In", 0.3659, 0.8433, 0.6906], ["O", 0.4886, 0.0022, 0.9625], ["O", 0.9764, 0.5486, 0.8504], ["O", 0.1429, 0.0741, 0.8318], ["O", 0.8808, 0.7539, 0.827], ["O", 0.1598, 0.3349, 0.6629], ["O", 0.6558, 0.6233, 0.729], ["O", 0.5856, 0.6314, 0.796], ["Ti", 0.6817, 0.5036, 0.9375], ["Ti", 0.0043, 0.7067, 0.6874], ["In", 0.0779, 0.0975, 0.875], ["O", 0.8398, 0.6679, 0.6621], ["O", 0.1402, 0.2498, 0.9088], ["Ti", 0.7448, 0.8123, 0.8044], ["O", 0.1639, 0.8276, 0.6622], ["In", 0.1749, 0.6617, 0.9361], ["O", 0.5441, 0.2835, 0.7974], ["O", 0.6634, 0.8295, 0.6634], ["O", 0.0451, 0.7839, 0.7676], ["O", 0.2268, 0.8309, 0.9058], ["In", 0.9784, 0.2483, 0.8174], ["Ti", 0.331, 0.1914, 0.8123], ["O", 0.8336, 0.1652, 0.9631], ["Ti", 0.8607, 0.6891, 0.7458], ["In", 0.1555, 0.9627, 0.9332], ["O", 0.5141, 0.3762, 0.9077], ["In", 0.3157, 0.5004, 0.6876], ["O", 0.3437, 0.1745, 0.6655], ["O", 0.8116, 0.2537, 0.906], ["O", 0.0052, 0.5272, 0.6636], ["O", 0.1457, 0.812, 0.9639], ["Ti", 0.4697, 0.8845, 0.7925], ["O", 0.3473, 0.357, 0.7158], ["O", 0.6861, 0.3468, 0.6648], ["In", 0.6495, 0.0859, 0.9324], ["O", 0.5567, 0.3048, 0.7257], ["Ti", 0.8871, 0.4326, 0.8863], ["O", 0.228, 0.8317, 0.843], ["Ti", 0.1671, 0.6189, 0.8302], ["O", 0.7004, 0.8158, 0.8524], ["O", 0.4319, 0.7011, 0.7176], ["O", 0.3098, 0.1497, 0.9611], ["O", 0.5857, 0.8436, 0.769], ["O", 0.603, 0.0991, 0.7764], ["In", 0.0966, 0.8718, 0.8127], ["O", 0.0871, 0.5923, 0.7944], ["O", 0.5003, 0.5053, 0.6637], ["O", 0.5077, 0.0025, 0.6635], ["O", 0.3966, 0.3634, 0.8441], ["O", 0.0066, 0.489, 0.9625], ["Ti", 0.6613, 0.3025, 0.7579], ["O", 0.6707, 0.3544, 0.9613], ["In", 0.183, 0.2978, 0.7475], ["Ti", 0.3612, 0.1881, 0.7063], ["O", 0.8696, 0.5447, 0.7135], ["O", 0.8024, 0.0114, 0.8016], ["O", 0.169, 0.7461, 0.7175], ["O", 0.9196, 0.1465, 0.8588], ["O", 0.811, 0.3037, 0.8085], ["Ti", 0.2119, 0.9357, 0.746], ["O", 0.6749, 0.8327, 0.9641], ["O", 0.3723, 0.7132, 0.8179], ["O", 0.6894, 0.6817, 0.9105], ["O", 0.6959, 0.3147, 0.8579], ["O", 0.1733, 0.34, 0.9639], ["Ti", 0.797, 0.8552, 0.9335], ["O", 0.6799, 0.5395, 0.8549], ["O", 0.2618, 0.0785, 0.8938], ["O", 0.0094, 0.9997, 0.663], ["O", 0.9608, 0.8151, 0.7139], ["In", 0.818, 0.5178, 0.8179], ["Ti", 0.3374, 0.9627, 0.8761], ["In", 0.839, 0.9839, 0.6854], ["O", 0.8105, 0.6602, 0.9623], ["In", 0.0048, 0.3099, 0.9336], ["O", 0.2816, 0.2997, 0.7897], ["Ti", 0.7887, 0.0977, 0.7618], ["In", 0.6589, 0.4963, 0.6908], ["O", 0.8446, 0.1753, 0.6658], ["Ti", 0.618, 0.1891, 0.8214], ["In", 0.9027, 0.358, 0.6955]]}, "definitions": "The barrier for holes is the channel's valence edge less the insulator's, and that for electrons is the insulator's conduction edge less the channel's. By our own rule, the glass's valence edge passes over one filled level for every 20 anions, which in oxides usually puts it 0.2 to 0.7 eV under the highest, and with nitrogen can put it further. Its conduction edge passes over up to as many empty levels that are spread over fewer than ten atoms.", "run_times": ["r²SCAN and HSE06 on the channel's crystal (8 atoms): 8 s on 16 vCPUs (Intel Xeon).", "melt, quench and vibrations of the glass with PET-MAD, 6 runs (110 atoms): 2,303 to 4,123 s each on 4 vCPUs (AMD EPYC).", "r²SCAN relaxation of the glass in the DFT code, 6 runs (110 atoms): 194 to 642 s each on 16 vCPUs (AMD EPYC).", "levels of the glass in the DFT code, once with HSE06 and twice with dielectric-dependent PBE0, 6 runs (110 atoms): 297 to 494 s each on 16 vCPUs (AMD EPYC).", "melt and quench of the insulator on the channel with PET-MAD, 10 runs (279 atoms): 996 to 2,407 s each on 16 vCPUs (AMD EPYC, Intel Xeon).", "r²SCAN relaxation of the stack in the DFT code, 10 runs (375 atoms): 235 to 937 s each on 16 vCPUs (Intel Xeon)."]}